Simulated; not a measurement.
{"film": "amorphous Ga–Zn oxide (Ga:Zn = 1:5)", "defect": "two H in an oxygen vacancy", "series": "Pairs of H in oxygen vacancies in amorphous Ga–Zn oxide (Ga:Zn = 1:5), from site to site", "method": "Plane-wave PAW DFT in our DFT code, at the one k-point (¼, ¼, ¼) and at the film's own fixed lattice. r²SCAN found the structures, with the middle of a smooth cutoff at 330 eV in the searches and then at 540 eV. HSE06, DD-PBE0 and HISS are single points at those structures, at 510 eV. DD-PBE0 has 1/ε∞ = 0.288 of exact exchange, by the film's calculated ε∞, and HISS is a double range-separated hybrid. An even number of electrons was relaxed without spin, and then tested for a lower magnetic state in r²SCAN, but in the hybrids only at saddles with a narrow gap. \"HSE06, relaxed\" is no single point, but has each structure converged again in HSE06. At each charge DFT relaxed starting structures about the site, and for a full shell that stayed there a learned potential proposed more. The lowest form at the site was taken, which needn't be the lowest in the cell. Where hops were searched, it then settled, step by step, into any lower minimum that it reaches with its electrons kept, either over less than 0.2 eV or, if that minimum is no hop away, by a way no higher than its lowest hop. Values are for the settled form unless they say otherwise. At charge 0 only forms with both H on metals were searched, and others may lie lower. At +2, which was searched less widely, the pair is H₂, or one H on metal with a hydroxyl near it. A formation energy has the Fermi level at the conduction edge, counts O from ½O₂ and H from ½H₂ at rest, and has Kumagai and Oba's correction for a charge's images. A level (q/q′) is the Fermi level at which those charges tie. Levels are counted from the same method's conduction edge in the perfect cell, with its atoms at rest, so a negative one is in the gap and a positive one in the band. That edge is at Γ, from a 2×2×2 mesh. Electrons that spread over more than a quarter of the atoms are the band's, and give no value. Atoms' shares and charges, lengths and harmonic wavenumbers are r²SCAN's. A free energy adds the ideal gas and three modes for each atom that comes or goes, and no other change in the film's vibrations or edges. To see whether the glass itself had relaxed, each full shell's form was undone, with any missing O put back in the best of up to 25 holes. A form one hop away wasn't, and may include such a gain. It's the end of one of the lowest few hops, and others may end lower. In, Ga and Zn count as bonded to O within 2.65, 2.35 and 2.5 Å, and to H within 2.45, 2.2 and 2.25. A bond to O is broken or made if it passes that by 0.15 Å on both sides. Coordinates are in Å from the O, the vacant site, the H or the middle of two H.", "film's_making": "The film is modelled by 7 cubic, periodic and stoichiometric cells of 150 atoms, with no surface and no hydrogen of their own. A learned potential cooled each from a melt, at 30 K/ps from 1,900 to 700 K, at no pressure. Most compositions were cooled more slowly, but those like this one then tend to crystallise. 1 more of this film's cells was dropped for beginning to crystallise. r²SCAN relaxed the cells to zero pressure, though a cube keeps a shear stress of about 1 GPa, and aged them: it put a vacancy (neutral, and +2) or a proton at each O, or a hydride beside each metal atom, relaxed, undid that and relaxed again, and kept any form that was over 0.04 eV lower with no O–O or metal–metal bond. A wider search can still find lower ones. A sputtered or ALD film isn't made so, and its structure may differ.", "known_errors": "At 34 sites r²SCAN's search was repeated with twice the effort and another seed. Of their 60 forms, 49 kept their energy within 0.05 eV. Seven came out lower, by up to 0.4 eV (about 30% of r²SCAN's gap), and four higher, by up to 0.75. Forms in five compositions were relaxed again in cells eight times as large, in r²SCAN at the lower cutoff and with no new search. Some bare vacancies then gave their electrons to the band, and fell by 0.4 to 1.5 eV (30% of r²SCAN's gap or more), so the small cell can hold forms that a film wouldn't. They were all three neutral ones whose filled level lay within 0.3 eV of the conduction edge, three of 13 from there to 0.7, and seven of nine at +1 within 0.6, but none of 13 deeper forms. With electrons kept at the defect, 39 levels moved by 0.05 eV (root mean square; 4% of that gap), and 81 formation energies by 0.06, but 20 others, in which more than five atoms move over 0.5 Å, by 0.18 (15%). At the same structures, 16 r²SCAN levels differed in VASP by 0.04 eV, and 40 formation energies by 0.07 (root mean squares; 3 and 5% of the gap). From each method's conduction edge, 29 levels lay on average 0.57 eV higher in r²SCAN than in the RPA with G₀W₀'s edge, and 0.40 higher in HSE06 (19 and 14% of G₀W₀'s gap). DD-PBE0's and HISS's differed from the RPA's by 2 and 5% of it (root mean squares), though their gaps are 17% wider.", "lab_check": "We found no measured thermodynamic level or formation energy of this defect in an amorphous film, so those and their trends with composition are unchecked. HSE06's gap of amorphous InGaZnO₄ is 21% under measured ones, and DD-PBE0's and HISS's are 8 to 9% over.", "cell": {"atoms": "Ga12 Zn60 O78", "side_Å": 12.34, "film's_density_g/cm³": 5.27}, "site": "cell 5, site 117 (Zn4), an O that was chosen at random, apart from its cell's others", "that_O_in_the_perfect_film": {"its_metals_(and_how_many_O_each_has)": "Zn at 1.90 Å (4 O), Zn at 1.95 Å (4 O), Zn at 1.99 Å (4 O), Zn at 2.06 Å (4 O)", "Bader_charge_e": -1.29, "electron's_potential_energy_over_the_mean_at_O_eV": -0.23, "atoms_within_3.5_Å_xyz": "O 0.00 0.00 0.00; Zn -0.26 0.55 1.80; Zn -0.17 -1.94 -0.02; Zn -0.62 1.13 -1.52; Zn 1.91 0.11 -0.78; O 1.34 1.47 -2.08; O 2.66 0.93 0.76; O -2.38 0.32 -1.72; Zn -3.02 0.60 0.30; O -1.31 -2.49 -1.54; Zn 1.72 2.61 0.98; O 2.63 -1.58 -1.16; O -2.24 1.28 2.04; O -0.13 -0.76 3.22; O -1.75 -2.46 1.36; O 0.91 -2.97 1.24; O 0.41 2.32 2.43"}, "cell's_gap_eV": {"r²SCAN": 1.3, "HSE06": 2.52, "DD-PBE0": 3.59, "HISS": 3.4, "HSE06, relaxed": 2.54}, "calculated_static_permittivity_in_the_correction": 11.1, "charges": [{"charge": "+2", "starting_structures": "31, of which 2 went to another place or bonding", "hydrogen_is": "one H on metal and a hydroxyl", "hydrogen": [{"nearest_O_Å": 2.895, "its_metals": "Zn at 1.67 Å (3 O), Zn at 1.76 Å (3 O)", "other_H_Å": 2.947, "Bader_charge_e": -0.44}, {"nearest_O_Å": 0.966, "next_O_Å": 2.23, "between_those_O_Å": 2.8, "nearest_O's_metals": "Zn at 1.99 Å (4 O), Zn at 2.03 Å (4 O), Zn at 2.31 Å (5 O)", "other_H_Å": 2.947, "Bader_charge_e": 0.55}], "from_the_chosen_site_Å": 1.36, "film's_change": {"furthest_move": "Zn by 0.92 Å", "move_over_0.5_Å": "2 Zn", "bonds_broken": "2 Zn–O", "bonds_made": "2 Zn–O"}, "H's_wavenumbers_cm⁻¹": [3727, 1369, 1011, 899, 581, 516], "formation_energy_eV": {"r²SCAN": 3.13, "HSE06": 3.56, "DD-PBE0": 4.49, "HISS": 4.45, "HSE06, relaxed": 3.56}, "of_which_the_images'_correction_in_r²SCAN_eV": 0.48, "to_add_for_a_free_energy_eV": {"for its H, against 0.05 bar of H₂": {"100 °C": 0.73}, "note": "Those two gases can't be in equilibrium together. In H₂, water sets a far lower potential for O, which wasn't calculated."}}, {"charge": "+1", "starting_structures": "2, of which 1 trapped their charge elsewhere in the film and 1 gave electrons to the conduction band", "no_form": "r²SCAN found none here, and the hybrids weren't tried."}, {"charge": "0", "starting_structures": "36", "hydrogen_is": "two H on metals", "hydrogen": [{"nearest_O_Å": 2.572, "its_metals": "Zn at 1.63 Å (3 O), Zn at 1.77 Å (4 O)", "other_H_Å": 2.455, "Bader_charge_e": -0.43}, {"nearest_O_Å": 2.578, "its_metals": "Zn at 1.68 Å (3 O), Zn at 1.71 Å (3 O), Zn at 2.19 Å (3 O)", "other_H_Å": 2.455, "Bader_charge_e": -0.46}], "from_the_chosen_site_Å": 0.7, "film's_change": {"furthest_move": "O by 1.54 Å", "move_over_0.5_Å": "5 O and 4 Zn", "bonds_broken": "6 Zn–O", "bonds_made": "1 Ga–O and 7 Zn–O"}, "atoms_within_3.5_Å_xyz": "H -1.15 -0.41 -0.10; H 1.15 0.41 0.10; Zn -0.61 0.07 1.36; Zn 1.88 -0.22 -1.31; Zn 1.42 2.03 0.45; O 0.25 1.86 2.03; Zn -2.84 0.11 -0.19; Zn 0.24 -2.79 -1.04; O -0.26 -1.17 2.78; O 1.17 1.03 -2.64; Zn -0.83 0.83 -2.85; O -2.44 0.96 1.78; O 1.73 -1.98 -2.00; O -2.39 -0.14 -2.34; Zn 1.20 -2.35 2.30", "H's_wavenumbers_cm⁻¹": [1542, 1492, 1134, 950, 602, 447], "formation_energy_eV": {"r²SCAN": 3.71, "HSE06": 3.68, "DD-PBE0": 3.71, "HISS": 3.96, "HSE06, relaxed": 3.67}, "to_add_for_a_free_energy_eV": {"note": "Those two gases can't be in equilibrium together. In H₂, water sets a far lower potential for O, which wasn't calculated."}}], "level_(+2/0)_from_the_conduction_edge_eV": {"r²SCAN": 0.29, "HSE06": 0.06, "DD-PBE0": -0.39, "HISS": -0.24, "HSE06, relaxed": 0.05}, "stable_charge_at_the_conduction_edge,_before_any_hop": {"r²SCAN": "+2", "HSE06": "+2", "DD-PBE0": "0", "HISS": "0", "HSE06, relaxed": "+2"}, "those_methods_agree_on_it": false, "formation_energy_of_this_site's_vacancy_with_no_H,_before_any_settling_elsewhere,_by_charge_eV": {"+2": {"r²SCAN": 3.86, "HSE06": 4.27, "DD-PBE0": 5.29, "HISS": 5.53, "HSE06, relaxed": 4.27}, "0": {"r²SCAN": 3.8, "HSE06": 3.65, "DD-PBE0": 3.75, "HISS": 4.13, "HSE06, relaxed": 3.63}}, "energy_of_filling_it_from_H₂,_for_each_H,_with_electrons_at_the_conduction_edge_eV": {"from charge 0 to 0": {"r²SCAN": -0.05, "HSE06": 0.01, "DD-PBE0": -0.02, "HISS": -0.09, "HSE06, relaxed": 0.02}, "from charge +2 to 0": {"r²SCAN": -0.07, "HSE06": -0.29, "DD-PBE0": -0.79, "HISS": -0.78, "HSE06, relaxed": -0.3}}, "notes": ["At charge 0, the film doesn't go back once the defect is undone, but in r²SCAN stays 0.30 eV over where it began."], "note_on_the_runs": "A run of rough relaxations has up to four, with the time of all and the steps of the longest.", "run_times": ["rough r²SCAN relaxations of a search, in our DFT code, 35 runs (150 to 151 atoms): 58 to 2,875 s each on 4 vCPUs (AMD EPYC, Intel Xeon).", "relaxations with a learned potential, and not DFT, 2 runs (151 atoms): 5 to 7 s each on one shared H100.", "r²SCAN relaxation and single point, in our DFT code, 4 runs (150 to 151 atoms): 127 to 666 s each on 8 vCPUs (AMD EPYC, Intel Xeon).", "single points in HSE06, DD-PBE0, HISS, with the search for lower states, in our DFT code, 2 runs (151 atoms): 45 to 78 s each on one H100.", "HSE06 relaxation and single point, in our DFT code, 2 runs (151 atoms): 27 to 35 s each on one H100.", "r²SCAN force constants by finite differences, in our DFT code, 3 runs (150 to 151 atoms): 154 to 667 s each on 8 vCPUs (AMD EPYC, Intel Xeon).", "the molecule O₂ in each method, in our DFT code (2 atoms): 270 s on 8 vCPUs (AMD EPYC).", "the molecule H₂ in each method, in our DFT code (2 atoms): 46 s on one H200.", "single points in HSE06, DD-PBE0, HISS, with the search for lower states, in our DFT code (150 atoms): 496 s on 16 vCPUs (AMD EPYC).", "HSE06 relaxation and single point, in our DFT code (150 atoms): 290 s on 16 vCPUs (AMD EPYC).", "single points in r²SCAN, HSE06, DD-PBE0, HISS, with the search for lower states, in our DFT code (150 atoms): 4,962 s on 16 vCPUs (Intel Xeon).", "single points in HSE06, with the search for lower states, in our DFT code (150 atoms): 33 s on one H100."]}